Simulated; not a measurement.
{"formula": "Sn4AsSe7", "space_group": "Cm", "property": "Mössbauer parameters", "of": {"nucleus": "119Sn"}, "method": {"name": "r²SCAN+rVV10", "program": "dft", "known_error": "In our tests its isomer shifts missed 27 measured ones by 0.12 mm/s on average, and its splittings were typically a quarter off, and too large for tin(II)."}, "notes": ["The parameters are for atoms at rest. Velocities are for the γ ray of 23.87 keV. The splitting has the sign of eQVzz, for the excited level's tabulated quadrupole moment Q of −132 mb (Stone, IAEA, INDC(NDS)-0833, 2021). A site's number counts its element's sites in the structure's order.", "The isomer shift is against CaSnO₃ or SnO₂, from the density at the nucleus by a straight line that is fitted to the measured shifts of 27 sites. How well it ranks similar crystals hasn't been tested.", "Spin–orbit coupling is left out, which can move the gradients at and beside Sn. In our tests it moved some heavy elements' by next to nothing, and Bi's in Bi₂Se₃ by over half.", "Where the asymmetry is near 1, the signs and Vzz's axis say little."], "values": {"sites": {"Sn1": {"isomer_shift_mm_per_s": 1.68, "quadrupole_splitting_mm_per_s": 0.21, "Vzz_1e21_V_per_m2": -2.2, "asymmetry": 0.93, "Vzz_axis": "at 16° to its shortest bond (to Se)"}, "Sn2": {"isomer_shift_mm_per_s": 2.38, "quadrupole_splitting_mm_per_s": -0.28, "Vzz_1e21_V_per_m2": 3.36, "asymmetry": 0.15, "Vzz_axis": "at 78° to its shortest bond (to Se)"}, "Sn3": {"isomer_shift_mm_per_s": 3.53, "quadrupole_splitting_mm_per_s": 0.96, "Vzz_1e21_V_per_m2": -10.8, "asymmetry": 0.65, "Vzz_axis": "at 50° to its shortest bond (to Se)"}, "Sn4": {"isomer_shift_mm_per_s": 3.4, "quadrupole_splitting_mm_per_s": 0.91, "Vzz_1e21_V_per_m2": -10.7, "asymmetry": 0.42, "Vzz_axis": "at 56° to its shortest bond (to Se)"}}, "mean_isomer_shift_mm_per_s": 2.75}, "structure": {"cell": {"a": 13.016, "b": 3.99, "c": 12.461, "beta": 104.36}, "sites": [["Sn", "2a", 0, 0, 0], ["Sn", "2a", 0.1032, 0, 0.4467], ["Sn", "2a", 0.3442, 0, 0.2023], ["Sn", "2a", 0.6662, 0, 0.827], ["As", "2a", 0.846, 0, 0.5632], ["Se", "2a", 0.0123, 0, 0.7909], ["Se", "2a", 0.2574, 0, 0.6443], ["Se", "2a", 0.3504, 0, 0.9737], ["Se", "2a", 0.4747, 0, 0.4902], ["Se", "2a", 0.6496, 0, 0.0472], ["Se", "2a", 0.726, 0, 0.3792], ["Se", "2a", 0.9966, 0, 0.2193]], "relaxed_in": "r²SCAN+rVV10", "starting_structure": "a calculated one from the Alexandria database"}, "ground_state": {"method": "r²SCAN+rVV10", "program": "dft", "energy_above_hull_meV_per_atom": 62, "magnetic_order": "none"}, "notes_on_the_results": {"notes": ["By Löwdin's projections, Sn2's valence shell holds 1.52 s and 1.96 p electrons, of which the p orbital along the axis of Vzz holds 0.64 electrons, and the two across it 0.66 each on average; Sn3's valence shell holds 1.88 s and 1.76 p electrons, of which the p orbital along the axis of Vzz holds 0.68 electrons, and the two across it 0.54 each on average; Sn4's valence shell holds 1.84 s and 1.81 p electrons, of which the p orbital along the axis of Vzz holds 0.69 electrons, and the two across it 0.56 each on average. These counts move charge from anions to cations, so they compare only between sites with like neighbours, and to about 0.03 electron. In our tests an imbalance of under 0.2 electron followed the gradient poorly. In a few test crystals an s electron was worth about +3.6 mm/s of shift, and a p electron −0.4."]}, "run_times": {"this_property": ["r²SCAN+rVV10 single point with electric field gradients, 2 runs (12 atoms): 32 s (320 k-points) and 60 s (640 k-points) on 16 vCPUs (AMD EPYC).", "r²SCAN+rVV10 single point (12 atoms, 288 k-points): 41 s on 16 vCPUs (AMD EPYC).", "Together these used 35 vCPU-minutes."]}}